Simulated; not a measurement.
{"formula": "RbInAl2Cl8", "space_group": "R-3", "property": "Bader charges", "method": {"name": "r²SCAN+rVV10, with Bader's analysis of the density", "program": "our DFT code", "known_error": "In our tests on over 100 crystals, our DFT code's and VASP's mean charges of an element differed by 0.01 e in the median, and by about 0.3 e at most, in perchlorates, where our DFT code's match a calculation with all the electrons."}, "notes": ["A Bader charge is not an oxidation state: in a salt it's usually smaller, and in an alloy it also counts how the atoms share the space.", "Our own script averages the atoms' charges, and gives any maximum of the density on a bond between two like atoms of a non-metal or metalloid to those atoms.", "The remaining notes are on the crystal's structure and ground state.", "The gap of a halide in r²SCAN+rVV10 is typically 25 to 35% too narrow, by our tests."], "structure": {"cell": {"a": 6.683, "c": 26.832}, "sites": [["Rb", "3a", 0, 0, 0], ["In", "3b", 0, 0, 0.5], ["Al", "6c", 0, 0, 0.2585], ["Cl", "6c", 0, 0, 0.3383], ["Cl", "18f", 0.0012, 0.4073, 0.4351]], "relaxed_in": "r²SCAN+rVV10", "starting_structure": "a calculated one from the Alexandria database"}, "values": {"mean_charges_e": {"Rb": 0.89, "In": 0.85, "Al": 2.46, "Cl": -0.83}, "mean_basin_volumes_Å3": {"Rb": 28.8, "In": 32.3, "Al": 4.5, "Cl": 34.4}}, "ground_state": {"method": "r²SCAN+rVV10", "program": "our DFT code", "energy_above_hull_meV_per_atom": 9, "magnetic_order": "none"}, "run_times": {"this_property": ["Our DFT code, r²SCAN+rVV10 single point with Bader charges (12 atoms, 196 k-points): 18 s on 16 vCPUs (Intel Xeon)."]}}